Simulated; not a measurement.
{"formula": "Sr2Ag3In4Sn", "space_group": "P-4m2", "property": "optical response and colour of a metal", "method": {"name": "r²SCAN", "program": "dft", "known_error": "In our tests on 21 metals, its reflectance near 633 nm missed the measured one by 4 percentage points in the median, but by 19 to 28 in copper, TiN and AuAl₂, and in an earlier test by 38 in VN."}, "notes": ["The spectrum is that of independent particles, without local fields or spin–orbit coupling. The free electrons' damping isn't calculated, but taken as 0.1 eV. The transitions between bands are smeared by 0.1 eV, and their lifetimes, which would smooth peaks and dips, are left out.", "A reflectance is a flat surface's at normal incidence, and the colour is that of its mirror reflection in daylight. They and ε are means over polarisations. The film is free-standing and has that mean ε, and the sunlight is AM1.5G. The sphere is far smaller than the wavelength, and a value for a range is a mean over photon energy.", "r²SCAN puts the filled d bands of Ag too high, so any transitions from them begin too low, in a true metal by some tenths of an eV.", "The lowest plasmon is taken as the first energy at which ε₁ rises through zero with an ε₂ under 2, or under 5 if that zero is sharp. The strongest peak of energy loss can lie far higher. Over 8 eV ε₁ often grazes zero, so the plasmon can be many eV wide, and another zero could have counted. Its energy hasn't been tested against measurement."], "values": {"unscreened_plasma_energy_of_free_electrons_eV": 4.8, "least_unscreened_plasma_energy_over_polarisations_eV": 3.8, "polarisation_of_plasmon_and_onset": "across c", "lowest_plasmon_eV": 10.82, "interband_onset_eV": null, "reflectance_percent": {"450 nm": 57, "550 nm": 58, "633 nm": 56, "650 nm": 56}, "permittivity_at_633_nm": {"ε1": -4.3, "ε2": 19}, "interband_ε2": {"0.5 eV": 72, "0.75 eV": 48, "1 eV": 21, "1.25 eV": 13, "1.5 eV": 17, "2 eV": 18, "3 eV": 10, "5 eV": 4.0}, "plasmonic_quality_−ε1/ε2_at_633_nm": 0.23, "colour_CIELAB": {"L*": 80, "a*": -1, "b*": 0, "C*": 1}, "sunlight_absorbed_by_an_opaque_piece_percent": 37, "daylight_through_a_10_nm_film_percent": 25, "width_of_hyperbolic_range_eV": 0.0, "absorption_of_a_small_sphere_in_water_um2_per_um3": {"400 to 700 nm": 18, "700 to 1350 nm": 6.9}, "mean_interband_ε2_from_800_to_2500_nm": 32}, "structure": {"cell": {"a": 4.591, "c": 12.351}, "sites": [["Sr", "2g", 0, 0.5, 0.2573], ["Ag", "1a", 0, 0, 0], ["Ag", "2g", 0, 0.5, 0.636], ["In", "1c", 0.5, 0.5, 0.5], ["In", "1d", 0, 0, 0.5], ["In", "2g", 0, 0.5, 0.8559], ["Sn", "1b", 0.5, 0.5, 0]], "relaxed_in": "r²SCAN", "starting_structure": "a calculated one from the Alexandria database"}, "ground_state": {"method": "r²SCAN", "program": "dft", "energy_above_hull_meV_per_atom": 35, "magnetic_order": "none"}, "notes_on_the_results": {"notes": ["The free electrons' plasma energy is 4.80 eV (5.2 across c and 3.8 along c). The plasmon is given for light polarised across c, where the crystal conducts best. With the transitions between bands, the lowest plasmon lies at 10.82 eV, where that polarisation's ε₁ rises through zero and ε₂, with the free electrons' part, is 0.66.", "Up to 8 eV, the mean ε₂ of the transitions between bands has a local peak of 20 at 1.8 eV. For light polarised across c, the ε₂ of the transitions between bands is already over 1 at 0.3 eV, the lowest energy that is looked at, so no onset is given. A clear window, in which it stays under 1 just above the plasmon, is looked for only where the plasmon lies under 5 eV.", "At 633 nm, by axis, ε is −6.3 + 22i across c and −0.37 + 12i along c. Depending on the polarisation, it reflects 61% across c and 46% along c, a contrast of 15 points.", "The absorption of a small sphere of it in water has no strong, clear peak between 0.5 and 5 eV, but rises to 123 μm² per μm³ by 5 eV. The sphere's plasmon needs ε₁ near −3.5 and a small ε₂.", "From 1.99 eV to 2.37 eV, ε₁ is negative for one polarisation and positive for another. But to count as hyperbolic it has to be larger in size than ε₂ in both, and no such range is 0.05 eV wide. Within that stretch it comes nearest at 2.16 eV, where ε is −9.3 + 19i across c and 2.6 + 14i along c."]}, "run_times": {"this_property": ["r²SCAN single point with independent-particle optics (10 atoms, 256 k-points, 128-point k-mesh for the optics, 156 bands, k·p interpolation between the k-points): 2.2 min on 4 vCPUs (Intel Xeon)."]}}